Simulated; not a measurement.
{"formula": "N2H9InP2O8", "space_group": "Fdd2", "property": "infrared spectrum", "method": {"name": "r²SCAN, from the harmonic vibrations at Γ and the Born charges", "program": "dft", "known_error": "In our tests of r²SCAN on 200 measured infrared and Raman lines of 41 crystals, half of the frequencies were within 1.6% and nine in ten within 7%, soft ones worst, but no intensity was compared with a measurement."}, "notes": ["By symmetry, the optical modes are 32A2, seen in Raman spectra alone; and 31A1 + 33B1 + 33B2, seen in both Raman and infrared spectra.", "Only a few kinds of bond are examined in naming a mode's motion, so it may also stretch others.", "The lines are at their harmonic, transverse frequencies, and a negative one is imaginary. Stability away from Γ wasn't calculated. Intensities are areas, averaged over directions and for a mole of the formula as it's written. A relative one has the largest as 100, and is null where symmetry forbids the line. Brackets give the direction of the field that is absorbed. Only the main shares of the kinetic energy are given.", "The remaining notes are on the crystal's structure and ground state.", "The gap in r²SCAN is typically 20 to 30% too narrow, by our tests."], "caution": "Some of these results are doubtful; see the notes after them.", "structure": {"cell": {"a": 9.055, "b": 17.662, "c": 9.842}, "sites": [["N", "16b", 0.0759, 0.101, 0], ["H", "8a", 0, 0, 0.7196], ["H", "16b", 0.0233, 0.3743, 0.5242], ["H", "16b", 0.0739, 0.0763, 0.905], ["H", "16b", 0.1606, 0.1395, -0.0059], ["H", "16b", 0.1474, 0.3107, 0.3232], ["In", "8a", 0, 0, 0.3567], ["P", "16b", 0.0339, 0.2989, 0.8758], ["O", "16b", 0.019, 0.1218, 0.3393], ["O", "16b", 0.0775, 0.2522, 0.751], ["O", "16b", 0.0806, 0.0538, 0.7248], ["O", "16b", 0.0905, 0.247, 0.4444]], "relaxed_in": "r²SCAN", "starting_structure": "a calculated one from the Materials Project"}, "values": {"infrared_active_lines": 97, "strongest_line_cm-1": null, "as_calculated_for_the_unstable_structure": {"strongest_line_cm-1": null, "its_intensity_km_per_mol": null, "total_intensity_km_per_mol": 25656, "highest_polar_longitudinal_frequency_cm-1": 3374, "lines": [{"frequency_cm-1": -488, "symmetry": "B2 (∥ b)", "relative_intensity": 54, "raman_active": true, "kinetic_energy": "H 61%, P 23%", "motion": "stretches O–H antisymmetrically"}, {"frequency_cm-1": -409, "symmetry": "B1 (∥ a)", "relative_intensity": 100, "raman_active": true, "kinetic_energy": "H 51%, P 25%"}, {"frequency_cm-1": 63, "symmetry": "A2", "relative_intensity": null, "raman_active": true, "kinetic_energy": "O 45%, In 29%"}, {"frequency_cm-1": 76, "symmetry": "B2 (∥ b)", "relative_intensity": 0, "raman_active": true, "kinetic_energy": "O 74%", "motion": "turns HP₂O₈ groups"}, {"frequency_cm-1": 86, "symmetry": "B2 (∥ b)", "relative_intensity": 0, "raman_active": true, "kinetic_energy": "O 51%, In 25%"}, {"frequency_cm-1": 90, "symmetry": "B1 (∥ a)", "relative_intensity": 0, "raman_active": true, "kinetic_energy": "O 59%, N 26%"}, {"frequency_cm-1": 106, "symmetry": "B2 (∥ b)", "relative_intensity": 0, "raman_active": true, "kinetic_energy": "O 74%"}, {"frequency_cm-1": 109, "symmetry": "B2 (∥ b)", "relative_intensity": 0, "raman_active": true, "kinetic_energy": "In 42%, O 30%, N 18%"}, {"frequency_cm-1": 118, "symmetry": "A2", "relative_intensity": null, "raman_active": true, "kinetic_energy": "O 78%", "motion": "bends HP₂O₈ groups"}, {"frequency_cm-1": 127, "symmetry": "B1 (∥ a)", "relative_intensity": 0, "raman_active": true, "kinetic_energy": "O 46%, In 24%, P 19%"}, {"frequency_cm-1": 130, "symmetry": "A1 (∥ c)", "relative_intensity": 0, "raman_active": true, "kinetic_energy": "N 46%, O 26%, H 19%", "motion": "shifts NH₄ groups"}, {"frequency_cm-1": 135, "symmetry": "A1 (∥ c)", "relative_intensity": 0, "raman_active": true, "kinetic_energy": "O 55%, In 22%", "motion": "bends HP₂O₈ groups"}, {"frequency_cm-1": 136, "symmetry": "A2", "relative_intensity": null, "raman_active": true, "kinetic_energy": "O 49%, In 37%"}, {"frequency_cm-1": 137, "symmetry": "B1 (∥ a)", "relative_intensity": 4, "raman_active": true, "kinetic_energy": "O 47%, N 32%, H 15%"}, {"frequency_cm-1": 142, "symmetry": "A2", "relative_intensity": null, "raman_active": true, "kinetic_energy": "N 49%, H 23%, O 15%", "motion": "shifts NH₄ groups"}, {"frequency_cm-1": 151, "symmetry": "B2 (∥ b)", "relative_intensity": 0, "raman_active": true, "kinetic_energy": "O 50%, N 21%"}, {"frequency_cm-1": 154, "symmetry": "B1 (∥ a)", "relative_intensity": 0, "raman_active": true, "kinetic_energy": "In 44%, O 24%, P 16%"}, {"frequency_cm-1": 156, "symmetry": "A1 (∥ c)", "relative_intensity": 0, "raman_active": true, "kinetic_energy": "N 35%, O 34%, H 16%"}, {"frequency_cm-1": 167, "symmetry": "B1 (∥ a)", "relative_intensity": 0, "raman_active": true, "kinetic_energy": "O 71%"}, {"frequency_cm-1": 175, "symmetry": "A1 (∥ c)", "relative_intensity": 1, "raman_active": true, "kinetic_energy": "O 74%", "motion": "bends HP₂O₈ groups"}, {"frequency_cm-1": 179, "symmetry": "B2 (∥ b)", "relative_intensity": 0, "raman_active": true, "kinetic_energy": "N 38%, O 38%, H 19%"}, {"frequency_cm-1": 182, "symmetry": "A1 (∥ c)", "relative_intensity": 8, "raman_active": true, "kinetic_energy": "O 41%, N 38%"}, {"frequency_cm-1": 187, "symmetry": "A2", "relative_intensity": null, "raman_active": true, "kinetic_energy": "O 80%", "motion": "bends HP₂O₈ groups"}, {"frequency_cm-1": 193, "symmetry": "B1 (∥ a)", "relative_intensity": 18, "raman_active": true, "kinetic_energy": "O 57%, N 18%"}, {"frequency_cm-1": 198, "symmetry": "A2", "relative_intensity": null, "raman_active": true, "kinetic_energy": "O 58%, N 20%"}, {"frequency_cm-1": 212, "symmetry": "B1 (∥ a)", "relative_intensity": 0, "raman_active": true, "kinetic_energy": "N 48%, O 27%, H 15%", "motion": "shifts NH₄ groups"}, {"frequency_cm-1": 214, "symmetry": "A1 (∥ c)", "relative_intensity": 1, "raman_active": true, "kinetic_energy": "O 60%, N 24%"}, {"frequency_cm-1": 220, "symmetry": "B2 (∥ b)", "relative_intensity": 3, "raman_active": true, "kinetic_energy": "O 49%, In 29%"}, {"frequency_cm-1": 228, "symmetry": "A2", "relative_intensity": null, "raman_active": true, "kinetic_energy": "N 71%, H 19%", "motion": "shifts NH₄ groups"}, {"frequency_cm-1": 241, "symmetry": "B1 (∥ a)", "relative_intensity": 4, "raman_active": true, "kinetic_energy": "O 47%, In 31%"}, {"frequency_cm-1": 246, "symmetry": "A1 (∥ c)", "relative_intensity": 1, "raman_active": true, "kinetic_energy": "N 50%, O 26%, H 16%", "motion": "shifts NH₄ groups"}, {"frequency_cm-1": 257, "symmetry": "B1 (∥ a)", "relative_intensity": 2, "raman_active": true, "kinetic_energy": "N 41%, O 26%, H 17%"}, {"frequency_cm-1": 259, "symmetry": "B2 (∥ b)", "relative_intensity": 7, "raman_active": true, "kinetic_energy": "N 43%, O 29%"}, {"frequency_cm-1": 263, "symmetry": "A2", "relative_intensity": null, "raman_active": true, "kinetic_energy": "N 60%, H 19%, O 17%", "motion": "shifts NH₄ groups"}, {"frequency_cm-1": 302, "symmetry": "B2 (∥ b)", "relative_intensity": 0, "raman_active": true, "kinetic_energy": "N 53%, H 18%", "motion": "shifts NH₄ groups"}, {"frequency_cm-1": 305, "symmetry": "A1 (∥ c)", "relative_intensity": 1, "raman_active": true, "kinetic_energy": "O 80%", "motion": "bends HP₂O₈ groups"}, {"frequency_cm-1": 316, "symmetry": "A2", "relative_intensity": null, "raman_active": true, "kinetic_energy": "O 84%", "motion": "bends HP₂O₈ groups"}, {"frequency_cm-1": 344, "symmetry": "B1 (∥ a)", "relative_intensity": 8, "raman_active": true, "kinetic_energy": "O 82%"}, {"frequency_cm-1": 344, "symmetry": "A1 (∥ c)", "relative_intensity": 4, "raman_active": true, "kinetic_energy": "O 69%", "motion": "bends HP₂O₈ groups"}, {"frequency_cm-1": 346, "symmetry": "B2 (∥ b)", "relative_intensity": 2, "raman_active": true, "kinetic_energy": "O 58%, In 15%", "motion": "stretches In–O"}, {"frequency_cm-1": 349, "symmetry": "A2", "relative_intensity": null, "raman_active": true, "kinetic_energy": "O 63%, In 19%", "motion": "bends HP₂O₈ groups"}, {"frequency_cm-1": 356, "symmetry": "B1 (∥ a)", "relative_intensity": 0, "raman_active": true, "kinetic_energy": "O 67%, H 19%"}, {"frequency_cm-1": 370, "symmetry": "A1 (∥ c)", "relative_intensity": 2, "raman_active": true, "kinetic_energy": "O 67%, H 25%", "motion": "bends HP₂O₈ groups"}, {"frequency_cm-1": 374, "symmetry": "B2 (∥ b)", "relative_intensity": 0, "raman_active": true, "kinetic_energy": "O 90%", "motion": "bends HP₂O₈ groups"}, {"frequency_cm-1": 375, "symmetry": "A2", "relative_intensity": null, "raman_active": true, "kinetic_energy": "O 74%, H 22%", "motion": "bends HP₂O₈ groups"}, {"frequency_cm-1": 379, "symmetry": "B1 (∥ a)", "relative_intensity": 1, "raman_active": true, "kinetic_energy": "H 56%, O 29%"}, {"frequency_cm-1": 386, "symmetry": "A1 (∥ c)", "relative_intensity": 0, "raman_active": true, "kinetic_energy": "H 48%, O 41%"}, {"frequency_cm-1": 389, "symmetry": "B2 (∥ b)", "relative_intensity": 0, "raman_active": true, "kinetic_energy": "H 71%, O 19%", "motion": "turns NH₄ groups"}, {"frequency_cm-1": 407, "symmetry": "A2", "relative_intensity": null, "raman_active": true, "kinetic_energy": "H 61%, O 31%", "motion": "turns NH₄ groups"}, {"frequency_cm-1": 427, "symmetry": "B2 (∥ b)", "relative_intensity": 0, "raman_active": true, "kinetic_energy": "H 50%, O 49%"}, {"frequency_cm-1": 429, "symmetry": "B1 (∥ a)", "relative_intensity": 0, "raman_active": true, "kinetic_energy": "O 79%, H 19%", "motion": "bends HP₂O₈ groups"}, {"frequency_cm-1": 453, "symmetry": "A2", "relative_intensity": null, "raman_active": true, "kinetic_energy": "H 92%", "motion": "turns NH₄ groups"}, {"frequency_cm-1": 456, "symmetry": "B2 (∥ b)", "relative_intensity": 0, "raman_active": true, "kinetic_energy": "O 53%, H 45%"}, {"frequency_cm-1": 469, "symmetry": "B1 (∥ a)", "relative_intensity": 0, "raman_active": true, "kinetic_energy": "H 81%, O 17%", "motion": "turns NH₄ groups"}, {"frequency_cm-1": 474, "symmetry": "A1 (∥ c)", "relative_intensity": 0, "raman_active": true, "kinetic_energy": "H 95%", "motion": "turns NH₄ groups"}, {"frequency_cm-1": 509, "symmetry": "B1 (∥ a)", "relative_intensity": 0, "raman_active": true, "kinetic_energy": "H 86%", "motion": "turns NH₄ groups"}, {"frequency_cm-1": 510, "symmetry": "A1 (∥ c)", "relative_intensity": 0, "raman_active": true, "kinetic_energy": "H 72%, O 19%", "motion": "turns NH₄ groups"}, {"frequency_cm-1": 516, "symmetry": "A2", "relative_intensity": null, "raman_active": true, "kinetic_energy": "H 91%", "motion": "turns NH₄ groups"}, {"frequency_cm-1": 519, "symmetry": "B2 (∥ b)", "relative_intensity": 0, "raman_active": true, "kinetic_energy": "H 85%", "motion": "turns NH₄ groups"}, {"frequency_cm-1": 520, "symmetry": "A1 (∥ c)", "relative_intensity": 0, "raman_active": true, "kinetic_energy": "O 56%, H 22%, P 19%", "motion": "bends HP₂O₈ groups"}, {"frequency_cm-1": 529, "symmetry": "A2", "relative_intensity": null, "raman_active": true, "kinetic_energy": "O 78%, P 20%", "motion": "bends HP₂O₈ groups"}, {"frequency_cm-1": 533, "symmetry": "B1 (∥ a)", "relative_intensity": 0, "raman_active": true, "kinetic_energy": "O 59%, P 27%", "motion": "bends HP₂O₈ groups"}, {"frequency_cm-1": 547, "symmetry": "B2 (∥ b)", "relative_intensity": 0, "raman_active": true, "kinetic_energy": "O 67%, P 26%", "motion": "bends HP₂O₈ groups"}, {"frequency_cm-1": 549, "symmetry": "A2", "relative_intensity": null, "raman_active": true, "kinetic_energy": "O 66%, P 33%", "motion": "bends HP₂O₈ groups"}, {"frequency_cm-1": 551, "symmetry": "A1 (∥ c)", "relative_intensity": 1, "raman_active": true, "kinetic_energy": "O 70%, P 28%", "motion": "bends HP₂O₈ groups"}, {"frequency_cm-1": 563, "symmetry": "A1 (∥ c)", "relative_intensity": 0, "raman_active": true, "kinetic_energy": "O 81%", "motion": "bends HP₂O₈ groups"}, {"frequency_cm-1": 565, "symmetry": "A2", "relative_intensity": null, "raman_active": true, "kinetic_energy": "O 77%, P 15%", "motion": "bends HP₂O₈ groups"}, {"frequency_cm-1": 577, "symmetry": "B2 (∥ b)", "relative_intensity": 0, "raman_active": true, "kinetic_energy": "O 64%, P 25%", "motion": "bends HP₂O₈ groups"}, {"frequency_cm-1": 579, "symmetry": "B1 (∥ a)", "relative_intensity": 0, "raman_active": true, "kinetic_energy": "O 71%, P 23%", "motion": "bends HP₂O₈ groups"}, {"frequency_cm-1": 641, "symmetry": "B2 (∥ b)", "relative_intensity": 12, "raman_active": true, "kinetic_energy": "O 83%", "motion": "bends HP₂O₈ groups"}, {"frequency_cm-1": 664, "symmetry": "B1 (∥ a)", "relative_intensity": 12, "raman_active": true, "kinetic_energy": "O 87%", "motion": "bends HP₂O₈ groups"}, {"frequency_cm-1": 666, "symmetry": "A1 (∥ c)", "relative_intensity": 3, "raman_active": true, "kinetic_energy": "O 74%, P 23%"}, {"frequency_cm-1": 671, "symmetry": "A2", "relative_intensity": null, "raman_active": true, "kinetic_energy": "O 75%, P 21%"}, {"frequency_cm-1": 943, "symmetry": "B2 (∥ b)", "relative_intensity": 2, "raman_active": true, "kinetic_energy": "O 85%", "motion": "stretches P–O"}, {"frequency_cm-1": 949, "symmetry": "B1 (∥ a)", "relative_intensity": 0, "raman_active": true, "kinetic_energy": "O 89%", "motion": "stretches P–O"}, {"frequency_cm-1": 969, "symmetry": "A2", "relative_intensity": null, "raman_active": true, "kinetic_energy": "O 89%", "motion": "stretches P–O"}, {"frequency_cm-1": 974, "symmetry": "A1 (∥ c)", "relative_intensity": 4, "raman_active": true, "kinetic_energy": "O 89%", "motion": "stretches P–O"}, {"frequency_cm-1": 1026, "symmetry": "B2 (∥ b)", "relative_intensity": 17, "raman_active": true, "kinetic_energy": "O 59%, P 40%", "motion": "stretches P–O antisymmetrically"}, {"frequency_cm-1": 1027, "symmetry": "A1 (∥ c)", "relative_intensity": 19, "raman_active": true, "kinetic_energy": "O 60%, P 39%", "motion": "stretches P–O antisymmetrically"}, {"frequency_cm-1": 1029, "symmetry": "A2", "relative_intensity": null, "raman_active": true, "kinetic_energy": "O 66%, P 33%", "motion": "stretches P–O"}, {"frequency_cm-1": 1033, "symmetry": "B1 (∥ a)", "relative_intensity": 24, "raman_active": true, "kinetic_energy": "O 60%, P 39%", "motion": "stretches P–O antisymmetrically"}, {"frequency_cm-1": 1039, "symmetry": "A2", "relative_intensity": null, "raman_active": true, "kinetic_energy": "O 68%, P 32%", "motion": "stretches P–O"}, {"frequency_cm-1": 1061, "symmetry": "A1 (∥ c)", "relative_intensity": 19, "raman_active": true, "kinetic_energy": "O 67%, P 33%", "motion": "stretches P–O"}, {"frequency_cm-1": 1077, "symmetry": "A1 (∥ c)", "relative_intensity": 2, "raman_active": true, "kinetic_energy": "O 65%, P 35%", "motion": "stretches P–O"}, {"frequency_cm-1": 1079, "symmetry": "B2 (∥ b)", "relative_intensity": 51, "raman_active": true, "kinetic_energy": "O 58%, P 40%", "motion": "stretches P–O antisymmetrically"}, {"frequency_cm-1": 1090, "symmetry": "B1 (∥ a)", "relative_intensity": 3, "raman_active": true, "kinetic_energy": "O 58%, P 41%", "motion": "stretches P–O antisymmetrically"}, {"frequency_cm-1": 1140, "symmetry": "B2 (∥ b)", "relative_intensity": 8, "raman_active": true, "kinetic_energy": "O 42%, P 29%, H 28%", "motion": "stretches P–O symmetrically"}, {"frequency_cm-1": 1171, "symmetry": "A2", "relative_intensity": null, "raman_active": true, "kinetic_energy": "O 61%, P 37%", "motion": "stretches P–O antisymmetrically"}, {"frequency_cm-1": 1192, "symmetry": "B1 (∥ a)", "relative_intensity": 4, "raman_active": true, "kinetic_energy": "H 37%, O 32%, P 30%", "motion": "stretches P–O symmetrically"}, {"frequency_cm-1": 1347, "symmetry": "A1 (∥ c)", "relative_intensity": 2, "raman_active": true, "kinetic_energy": "H 94%", "motion": "bends HP₂O₈ groups"}, {"frequency_cm-1": 1356, "symmetry": "A2", "relative_intensity": null, "raman_active": true, "kinetic_energy": "H 93%", "motion": "bends HP₂O₈ groups"}, {"frequency_cm-1": 1385, "symmetry": "B2 (∥ b)", "relative_intensity": 9, "raman_active": true, "kinetic_energy": "H 94%", "motion": "bends HP₂O₈ groups"}, {"frequency_cm-1": 1389, "symmetry": "B1 (∥ a)", "relative_intensity": 0, "raman_active": true, "kinetic_energy": "H 90%", "motion": "bends HP₂O₈ groups"}, {"frequency_cm-1": 1432, "symmetry": "A1 (∥ c)", "relative_intensity": 3, "raman_active": true, "kinetic_energy": "H 88%", "motion": "bends NH₄ groups"}, {"frequency_cm-1": 1436, "symmetry": "B1 (∥ a)", "relative_intensity": 0, "raman_active": true, "kinetic_energy": "H 89%", "motion": "bends NH₄ groups"}, {"frequency_cm-1": 1438, "symmetry": "B2 (∥ b)", "relative_intensity": 5, "raman_active": true, "kinetic_energy": "H 88%", "motion": "bends NH₄ groups"}, {"frequency_cm-1": 1449, "symmetry": "A2", "relative_intensity": null, "raman_active": true, "kinetic_energy": "H 89%", "motion": "bends NH₄ groups"}, {"frequency_cm-1": 1461, "symmetry": "B1 (∥ a)", "relative_intensity": 1, "raman_active": true, "kinetic_energy": "H 88%", "motion": "bends NH₄ groups"}, {"frequency_cm-1": 1465, "symmetry": "A1 (∥ c)", "relative_intensity": 5, "raman_active": true, "kinetic_energy": "H 88%", "motion": "bends NH₄ groups"}, {"frequency_cm-1": 1509, "symmetry": "B2 (∥ b)", "relative_intensity": 0, "raman_active": true, "kinetic_energy": "H 88%", "motion": "bends NH₄ groups"}, {"frequency_cm-1": 1511, "symmetry": "A2", "relative_intensity": null, "raman_active": true, "kinetic_energy": "H 88%", "motion": "bends NH₄ groups"}, {"frequency_cm-1": 1529, "symmetry": "A2", "relative_intensity": null, "raman_active": true, "kinetic_energy": "H 88%", "motion": "bends NH₄ groups"}, {"frequency_cm-1": 1530, "symmetry": "B2 (∥ b)", "relative_intensity": 0, "raman_active": true, "kinetic_energy": "H 88%", "motion": "bends NH₄ groups"}, {"frequency_cm-1": 1540, "symmetry": "A1 (∥ c)", "relative_intensity": 3, "raman_active": true, "kinetic_energy": "H 88%", "motion": "bends NH₄ groups"}, {"frequency_cm-1": 1540, "symmetry": "B1 (∥ a)", "relative_intensity": 12, "raman_active": true, "kinetic_energy": "H 88%", "motion": "bends NH₄ groups"}, {"frequency_cm-1": 1720, "symmetry": "B2 (∥ b)", "relative_intensity": 0, "raman_active": true, "kinetic_energy": "H 100%", "motion": "bends NH₄ groups"}, {"frequency_cm-1": 1720, "symmetry": "A2", "relative_intensity": null, "raman_active": true, "kinetic_energy": "H 100%", "motion": "bends NH₄ groups"}, {"frequency_cm-1": 1734, "symmetry": "B1 (∥ a)", "relative_intensity": 0, "raman_active": true, "kinetic_energy": "H 100%", "motion": "bends NH₄ groups"}, {"frequency_cm-1": 1735, "symmetry": "A1 (∥ c)", "relative_intensity": 0, "raman_active": true, "kinetic_energy": "H 100%", "motion": "bends NH₄ groups"}, {"frequency_cm-1": 1739, "symmetry": "B2 (∥ b)", "relative_intensity": 0, "raman_active": true, "kinetic_energy": "H 100%", "motion": "bends NH₄ groups"}, {"frequency_cm-1": 1744, "symmetry": "A2", "relative_intensity": null, "raman_active": true, "kinetic_energy": "H 100%", "motion": "bends NH₄ groups"}, {"frequency_cm-1": 1783, "symmetry": "B1 (∥ a)", "relative_intensity": 0, "raman_active": true, "kinetic_energy": "H 100%", "motion": "bends NH₄ groups"}, {"frequency_cm-1": 1783, "symmetry": "A1 (∥ c)", "relative_intensity": 0, "raman_active": true, "kinetic_energy": "H 100%", "motion": "bends NH₄ groups"}, {"frequency_cm-1": 3027, "symmetry": "A1 (∥ c)", "relative_intensity": 36, "raman_active": true, "kinetic_energy": "H 93%", "motion": "stretches N–H"}, {"frequency_cm-1": 3028, "symmetry": "B2 (∥ b)", "relative_intensity": 44, "raman_active": true, "kinetic_energy": "H 93%", "motion": "stretches N–H"}, {"frequency_cm-1": 3032, "symmetry": "A2", "relative_intensity": null, "raman_active": true, "kinetic_energy": "H 93%", "motion": "stretches N–H"}, {"frequency_cm-1": 3036, "symmetry": "B1 (∥ a)", "relative_intensity": 7, "raman_active": true, "kinetic_energy": "H 93%", "motion": "stretches N–H"}, {"frequency_cm-1": 3210, "symmetry": "B1 (∥ a)", "relative_intensity": 2, "raman_active": true, "kinetic_energy": "H 93%", "motion": "stretches N–H antisymmetrically"}, {"frequency_cm-1": 3211, "symmetry": "A1 (∥ c)", "relative_intensity": 42, "raman_active": true, "kinetic_energy": "H 93%", "motion": "stretches N–H antisymmetrically"}, {"frequency_cm-1": 3214, "symmetry": "B2 (∥ b)", "relative_intensity": 0, "raman_active": true, "kinetic_energy": "H 95%", "motion": "stretches N–H"}, {"frequency_cm-1": 3218, "symmetry": "A2", "relative_intensity": null, "raman_active": true, "kinetic_energy": "H 96%", "motion": "stretches N–H"}, {"frequency_cm-1": 3288, "symmetry": "A1 (∥ c)", "relative_intensity": 1, "raman_active": true, "kinetic_energy": "H 96%", "motion": "stretches N–H"}, {"frequency_cm-1": 3288, "symmetry": "B1 (∥ a)", "relative_intensity": 3, "raman_active": true, "kinetic_energy": "H 96%", "motion": "stretches N–H"}, {"frequency_cm-1": 3294, "symmetry": "B2 (∥ b)", "relative_intensity": 20, "raman_active": true, "kinetic_energy": "H 94%", "motion": "stretches N–H"}, {"frequency_cm-1": 3309, "symmetry": "A2", "relative_intensity": null, "raman_active": true, "kinetic_energy": "H 93%", "motion": "stretches N–H antisymmetrically"}, {"frequency_cm-1": 3338, "symmetry": "B2 (∥ b)", "relative_intensity": 0, "raman_active": true, "kinetic_energy": "H 91%", "motion": "stretches N–H antisymmetrically"}, {"frequency_cm-1": 3338, "symmetry": "A2", "relative_intensity": null, "raman_active": true, "kinetic_energy": "H 91%", "motion": "stretches N–H antisymmetrically"}, {"frequency_cm-1": 3339, "symmetry": "B1 (∥ a)", "relative_intensity": 58, "raman_active": true, "kinetic_energy": "H 91%", "motion": "stretches N–H antisymmetrically"}, {"frequency_cm-1": 3342, "symmetry": "A1 (∥ c)", "relative_intensity": 14, "raman_active": true, "kinetic_energy": "H 91%", "motion": "stretches N–H antisymmetrically"}]}}, "ground_state": {"method": "r²SCAN", "program": "dft", "energy_above_hull_meV_per_atom": 0, "magnetic_order": "none"}, "notes_on_the_results": {"notes": ["The mode at 409i cm⁻¹ would give the strongest line if its frequency were real. No line or strength counts as a value, since the structure is unstable.", "The Born charges, as means over directions and each element's atoms, are −0.81 for N, 0.60 for H, 3.58 for In, 3.52 for P and −1.80 for O. A line's dipole needn't follow from the mean Born charges, since their principal values run from 0.22 to 2.63 for H and from −2.92 to −1.07 for O.", "An imaginary frequency means that in r²SCAN the crystal would distort along that vibration. Moving the atoms along the vibration at 488i cm⁻¹ would lower the space group to Cc.", "A proton lies in a short hydrogen bond, which harmonic vibrations describe poorly."]}, "run_times": {"this_property": ["r²SCAN DFPT Γ-point phonons, permittivity and Born charges with their ground state (44 atoms, 32 k-points, further k-points of its own for the field's response): 1.9 min on 16 vCPUs (Intel Xeon)."]}}